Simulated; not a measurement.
{"property": "segregation of a dopant, solute or vacancy to a planar fault", "host": "Re", "host_structure": "hcp", "fault": "I2 stacking fault on (0 0 0 1)", "guest": "Ir on a site of Re", "series": ["Guests on sites of Re at the I2 stacking fault on (0 0 0 1) in hcp Re"], "definition": "A segregation energy is that of the cell with the guest at a site, less that with it at the reference, 12.3 Å from the fault's middle. A negative one means that the fault binds the guest.", "method": "r²SCAN, with plane waves and PAW, in a fixed periodic cell of 144 sites, in which the faults lie 27 Å apart and the guest 9.6 Å from its images. The learned potential PET-MAD, which knows no charge, relaxed 15 starts, with the guest or its neighbours pushed off each site. r²SCAN relaxed every atom, from each ideal site, keeping each start's symmetry. The plane waves faded out smoothly about a cutoff of 570 eV, with Gaussian smearing of 0.2 eV, and energies are taken to zero width. It was relaxed on 4×4×1 k-points, and its energy is on 7×7×2. The DFT code's search for lower electronic states ran on each final structure, on the coarser mesh, and included magnetic ones. PBEsol and RPBE repeated the main sites as single points on r²SCAN's structures, at 330 and 330 eV. The structures were scaled by 0.997 for PBEsol and 1.009 for RPBE, which brings the pure host to that functional's own volume. There is no spin–orbit coupling, and no vibration or temperature. Neighbours are listed out to 3.34 Å, or to 1.22 times the nearest one's distance if that is more.", "known_errors": "No segregation energy has been checked directly. The changes that they imply in an intrinsic fault's energy missed their check against four measured alloys of Cu and Ag, with 5 to 10% of solute: all fell, as measured, but the median error was 75% (8 mJ/m²), and the three of Cu fell too far. Wider or longer cells, or denser k-meshes, moved the energies of ten substitutional solutes in nonmagnetic elemental metals by 0.005 eV (5%) on average, and at most by 0.02. Larger cells weren't tried in compounds. A search with three times the starts and no symmetry changed one of 13 cases drawn at random, none of them an interstitial, by over 0.01 eV. That was Ni in TiN, by 0.06, which can leave its site in several directions. A metal's expansion is an estimate, corrected by the finer mesh's stress and a guessed stiffness, and can differ by 0.05 Å from its relaxed structure's.", "segregation_energy_on_the_site_nearest_the_fault's_middle_eV": {"r2SCAN": 0.301, "PBEsol": 0.278, "RPBE": 0.266}, "agreement": "The methods agree on the sign. They span 0.035, or 12% of their mean size.", "lowest_site_near_the_fault": {"height_ang": -5.58, "segregation_energy_eV": {"r2SCAN": -0.003, "PBEsol": 0.001, "RPBE": -0.001}}, "sites": [{"height_ang": -1.11, "segregation_energy_eV": {"r2SCAN": 0.301, "PBEsol": 0.278, "RPBE": 0.266}, "r2SCAN": {"without_the_guest": {"stacking": "cubic", "neighbours_ang": "3 Re at 2.731, 9 Re at 2.759", "bader_charge_e": -0.03}, "neighbours_ang": "3 Re at 2.732, 9 Re at 2.745", "move_off_the_site_ang": 0.02, "bader_charge_e": -0.79, "segregation_on_the_coarser_mesh_eV": 0.323}}, {"height_ang": -3.36, "segregation_energy_eV": {"r2SCAN": 0.117, "PBEsol": 0.108, "RPBE": 0.102}, "r2SCAN": {"without_the_guest": {"stacking": "hexagonal", "neighbours_ang": "3 Re at 2.728, 9 Re at 2.759", "bader_charge_e": 0.03}, "neighbours_ang": "3 Re at 2.705, 3 Re at 2.742, 6 Re at 2.758", "move_off_the_site_ang": 0.0, "bader_charge_e": -0.77, "segregation_on_the_coarser_mesh_eV": 0.137}}, {"height_ang": -5.58, "segregation_energy_eV": {"r2SCAN": -0.003, "PBEsol": 0.001, "RPBE": -0.001}, "r2SCAN": {"without_the_guest": {"stacking": "hexagonal", "neighbours_ang": "3 Re at 2.728, 3 Re at 2.749, 6 Re at 2.759", "bader_charge_e": 0.0}, "neighbours_ang": "3 Re at 2.716, 3 Re at 2.739, 6 Re at 2.753", "move_off_the_site_ang": 0.0, "bader_charge_e": -0.79, "segregation_on_the_coarser_mesh_eV": 0.011}}, {"height_ang": -10.04, "segregation_energy_eV": {"r2SCAN": -0.001}, "r2SCAN": {"without_the_guest": {"stacking": "hexagonal", "neighbours_ang": "3 Re at 2.735, 3 Re at 2.747, 6 Re at 2.759", "bader_charge_e": 0.0}, "neighbours_ang": "1 Re at 2.718, 2 Re at 2.724, 1 Re at 2.729, 2 Re at 2.734, 6 Re at 2.754", "move_off_the_site_ang": 0.0, "bader_charge_e": -0.79, "segregation_on_the_coarser_mesh_eV": 0.006}}, {"height_ang": -12.28, "role": "the reference", "stands_at_eV": 0.0, "r2SCAN": {"without_the_guest": {"stacking": "hexagonal", "neighbours_ang": "3 Re at 2.735, 3 Re at 2.747, 6 Re at 2.759", "bader_charge_e": 0.0}, "neighbours_ang": "1 Re at 2.719, 3 Re at 2.725, 2 Re at 2.731, 6 Re at 2.754", "move_off_the_site_ang": 0.0, "bader_charge_e": -0.79}}], "change_in_the_fault's_energy_for_each_percent_of_those_sites_mJ_per_m2": {"about": "It's an estimate for dilute guests spread at random, with no segregation. One part sums the energies on the 6 atomic planes of Re nearest the fault, and is uncertain by about 0.7, from the reference alone. The other is from the clean fault's energies in the DFT code under biaxial strains of ±2%, as each per cent changes the lattice by −0.02%, taken as alike along all axes.", "r2SCAN": 20.2, "its_parts": {"from_the_sites": 20.2, "from_the_lattice": 0.1}}, "relaxation_volume_at_the_reference_from_the_cell's_pressure_r2SCAN_ang3": -0.9, "clean_fault_r2SCAN": {"energy_mJ_per_m2": 201, "expansion_along_the_normal_ang": 0.01, "volume_for_each_site_ang3": 14.71}, "perfect_crystal_r2SCAN": {"space_group": "P6_3/mmc (194)", "unstrained_cell_to_which_the_indices_refer": {"a_ang": 2.759, "b_ang": 2.759, "c_ang": 4.461, "alpha": 90.0, "beta": 90.0, "gamma": 120.0}, "bulk_modulus_at_fixed_shape_and_sites_GPa": 387}, "structures_r2SCAN": {"about": "The atoms are those nearest the guest, in Å from it, with z along the fault's normal.", "cell_ang": [[8.276, -4.778, 0.0], [0.0, 9.557, 0.0], [-1.379, -0.796, 26.776]], "at_a_height_of_-1.11_ang": ["Ir 0.000 0.000 0.000", "Re 0.000 -1.583 2.226", "Re -1.371 0.792 2.226", "Re 1.373 0.793 2.226", "Re -1.376 -0.795 -2.235", "Re 0.003 1.594 -2.235", "Re 1.382 -0.794 -2.235", "Re 1.370 2.380 0.010", "Re 2.746 -0.004 0.010", "Re -1.377 -2.376 0.010", "Re 1.376 -2.376 0.010", "Re -2.746 -0.004 0.010", "Re -1.370 2.380 0.010", "Re 0.003 -3.198 -2.234", "Re -2.768 1.602 -2.234", "Re -2.768 -1.598 2.239", "Re 2.769 -1.598 2.239", "Re 0.001 3.197 2.239", "Re 2.774 1.602 -2.234", "Re -0.002 -0.001 -4.467", "Re -1.383 -0.798 4.479", "Re -0.002 1.593 4.483", "Re 1.379 -0.799 4.483", "Re -1.382 -3.976 2.232", "Re 1.383 -3.976 2.232", "Re -4.134 0.791 2.232", "Re -2.752 3.185 2.232", "Re -1.376 3.982 -2.231", "Re 2.760 -3.183 -2.231", "Re 4.139 -0.794 -2.231"], "at_the_reference": ["Ir 0.000 0.000 0.000", "Re 1.371 0.792 -2.210", "Re -0.005 -1.594 -2.210", "Re -1.383 0.792 -2.210", "Re 1.373 0.793 2.218", "Re -0.004 -1.594 2.218", "Re -1.383 0.793 2.218", "Re 1.363 -2.392 -0.003", "Re -1.390 2.377 -0.003", "Re -1.362 -2.394 -0.003", "Re -2.754 0.017 -0.003", "Re 1.393 2.377 -0.003", "Re 2.755 0.018 -0.003", "Re 2.764 -1.602 -2.231", "Re -0.005 3.194 -2.231", "Re 2.764 -1.601 2.238", "Re -0.004 3.194 2.238", "Re -2.775 -1.602 -2.231", "Re -2.773 -1.601 2.238", "Re 0.000 0.000 4.471", "Re 0.000 0.000 -4.483", "Re 2.748 3.181 -2.224", "Re 4.129 0.790 -2.224", "Re 1.375 -3.980 -2.225", "Re -2.759 3.180 -2.225", "Re 1.376 -3.979 2.231", "Re -2.758 3.181 2.231", "Re -4.128 -2.383 0.000", "Re -1.385 -3.979 2.231", "Re 0.001 4.768 0.000"]}, "run_times": ["r²SCAN relaxation of the perfect crystal, in the DFT code (2 atoms): 23 s on 8 vCPUs (AMD EPYC).", "r²SCAN relaxation of a fault, with single points of it and of the perfect crystal, in the DFT code (12 atoms): 305 s on 16 vCPUs (AMD EPYC).", "a search of a guest's sites and forms on the learned potential PET-MAD (144 atoms): 47 s on 16 vCPUs (Intel Xeon).", "r²SCAN runs of the wide cell without a guest, in the DFT code, 2 runs (144 atoms): 433 to 672 s each on 16 vCPUs (AMD EPYC, Intel Xeon).", "r²SCAN relaxation and single point of a guest at one site, in the DFT code, 4 runs (144 atoms): 72 to 74 s each on one H100.", "r²SCAN relaxation and single point of a guest at one site, in the DFT code (144 atoms): 3,733 s on 32 vCPUs (AMD EPYC).", "PBEsol search for the perfect crystal's volume, in the DFT code (2 atoms): 11 s on 8 vCPUs (AMD EPYC).", "PBEsol single points on r²SCAN's structures, in the DFT code, 4 runs (144 atoms): 765 to 1,548 s each on 16 vCPUs (AMD EPYC, AMD EPYC 9755, Intel Xeon 6975P-C).", "RPBE search for the perfect crystal's volume, in the DFT code (2 atoms): 14 s on 8 vCPUs (AMD EPYC).", "RPBE single points on r²SCAN's structures, in the DFT code, 4 runs (144 atoms): 1,154 to 1,545 s each on 16 vCPUs (AMD EPYC 9755, Intel Xeon 6975P-C)."]}